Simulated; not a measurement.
{"material": "amorphous Si₇₀Y₃₀ oxynitride with 36% N", "family": "silicate glasses and oxynitrides", "design": {"base": "Si", "second": "Y", "second_percent": 30, "third": null, "third_percent": 0, "fourth": null, "fourth_percent": 0, "nitrogen": 36}, "nominal_atomic_percent": {"N": 21.98, "O": 39.08, "Si": 27.26, "Y": 11.68}, "method": "One cell of this glass, which learned potentials quenched from the melt and DFT then relaxed. One cell's values scatter about the glass's. Springs kept the hot anions from pairing. So fast a quench leaves more disorder than a real glass has, and the composition may really crystallise or unmix. VASP then calculated the cells in r²SCAN+rVV10 at one k-point, without spin. A cell counts as relaxed if no force is over 0.15 eV/Å. A learned potential proposes how the ions follow a strain or a field, and directions in which it slides are pinned. That can leave one cell's modulus a fifth too high. The moduli are Voigt's averages, an upper bound. Neighbours are counted within 1.32 times the cation's usual distance to its three nearest anions, and their means are over the cations. The mean bond length averages each kind of bond's median. The formation energy is from the elements' crystals and molecules, whose runs had their own cutoff and k-meshes, with no correction. The electrons' responses are plain r²SCAN's. The spectrum is of independent electrons on a finer mesh, with the empty bands raised by HSE06's shift. Tauc's line is fitted where α is 30,000 to 200,000 per cm, and no gap is given where it ends well below the cells' lowest transitions. The index is at 633 nm, from ε∞ in a finite field, with that spectrum's dispersion.", "check_against_measurements": {"summary": "Against measurements on dense films and bulk glasses of oxides and oxynitrides, this method's mean error, and its root-mean-square error in a change, were: density 1% low and 5% (45 cases); Young's modulus 18% low and 21% (29 cases); index 1% high and 3% (34 cases); dielectric constant κ 3% low and 37% (76 cases); Tauc gap 13% low and 23% (31 cases, and 1 with no value). Over amorphous materials of all sorts, they were 1% high and 2% for 50 bond lengths, and 1% high and 13% for 53 coordination numbers. No formation energy or thermal conductivity was compared.", "properties": {"density": {"bar": "met", "least_change_taken_as_resolved": "12%"}, "Young's modulus": {"bar": "missed, with an error in a change of 21% (23% among films), against a bar of 11% and 64% for predicting no change", "least_change_taken_as_resolved": "26%"}, "refractive index": {"bar": "missed, with an error in a change of 4.1% among films, against a bar of 3.5% and 19% for predicting no change", "least_change_taken_as_resolved": "7%"}, "dielectric constant κ": {"bar": "missed, with an error in a change of 37% (45% among films), against a bar of 15% and 90% for predicting no change", "least_change_taken_as_resolved": "45%"}, "Tauc gap": {"bar": "missed, with an error in a change of 23%, against a bar of 9% and 39% for predicting no change", "least_change_taken_as_resolved": "26%"}, "mean bond length": {"bar": "missed, with an error in a change of 2.7% among films, against a bar of 2% and 22% for predicting no change", "least_change_taken_as_resolved": "4%"}, "mean coordination number": {"bar": "missed, with an error in a change of 13% (15% among films), against a bar of 10% and 69% for predicting no change", "least_change_taken_as_resolved": "17%"}}}, "atoms_in_the_cell": {"N": 21, "O": 37, "Si": 26, "Y": 11}, "density_g_per_cm3": 3.564, "youngs_modulus_gpa": 118.466, "mean_coordination": 4.757, "mean_bond_length_angstrom": 1.954, "formation_energy_ev_per_atom": -2.508, "bulk_modulus_gpa": 100.873, "shear_modulus_gpa": 45.415, "failures": [], "structure_from_the_learned_potential": {"cubic_cell_side_angstrom": 10.68, "positions_angstrom": {"N": [[5.346, 1.857, 5.684], [6.188, 6.798, 5.614], [4.836, 0.456, 1.673], [4.848, 9.549, 10.038], [2.584, 2.18, 1.354], [4.358, 8.133, 1.787], [5.708, 6.795, 10.409], [2.498, 9.584, 1.135], [3.09, 4.574, 2.716], [2.993, 5.948, 0.269], [5.395, 3.001, 3.269], [8.697, 8.006, 5.501], [1.254, 2.444, 3.796], [0.794, 4.417, 1.705], [8.679, 5.645, 6.187], [9.796, 10.012, 3.62], [3.19, 2.545, 7.531], [5.014, 3.487, 0.758], [7.564, 8.653, 10.333], [2.4, 9.292, 3.812], [6.922, 0.38, 8.927]], "O": [[9.404, 10.479, 9.238], [7.111, 3.884, 5.137], [4.578, 4.551, 5.234], [4.578, 0.204, 7.654], [2.457, 8.931, 6.569], [2.081, 4.447, 8.898], [5.238, 5.761, 2.063], [6.111, 8.025, 8.128], [0.55, 2.395, 8.461], [0.036, 1.487, 6.058], [4.784, 9.656, 5.021], [4.544, 1.594, 9.912], [9.323, 8.164, 1.566], [7.886, 10.551, 5.627], [3.331, 6.67, 5.918], [10.189, 9.816, 6.541], [8.084, 6.099, 3.483], [5.003, 5.396, 7.601], [9.683, 3.58, 4.773], [9.681, 2.443, 1.378], [8.396, 0.002, 1.038], [0.444, 6.249, 10.062], [7.841, 1.639, 3.012], [7.7, 4.766, 1.089], [2.463, 6.943, 8.367], [9.083, 7.212, 8.171], [6.596, 4.138, 9.395], [2.843, 0.524, 5.8], [7.349, 2.225, 0.378], [1.798, 7.054, 2.382], [1.116, 3.873, 6.297], [8.53, 3.12, 7.232], [0.582, 7.011, 6.495], [0.347, 0.215, 0.817], [1.017, 9.086, 9.461], [2.031, 0.663, 9.634], [7.257, 9.134, 2.88]], "Si": [[0.446, 2.794, 5.22], [1.69, 3.285, 7.705], [4.253, 9.704, 0.963], [4.234, 1.865, 0.903], [4.781, 5.906, 6.053], [9.257, 9.65, 5.203], [4.047, 1.421, 6.615], [6.726, 3.723, 0.281], [7.979, 10.266, 9.991], [8.315, 1.602, 1.515], [4.712, 4.195, 2.342], [5.248, 0.301, 9.148], [7.764, 6.59, 4.995], [3.179, 9.673, 5.212], [1.963, 3.294, 2.536], [8.522, 3.975, 5.91], [5.575, 3.32, 4.895], [4.477, 6.659, 0.839], [2.061, 5.569, 1.745], [6.012, 8.308, 9.725], [1.49, 10.158, 10.577], [2.16, 7.325, 6.828], [8.779, 9.46, 2.391], [9.629, 7.034, 6.656], [1.92, 5.998, 9.571], [2.706, 8.411, 2.423]], "Y": [[6.384, 9.026, 6.282], [5.976, 0.71, 3.636], [8.738, 1.012, 7.406], [1.237, 0.101, 7.575], [9.355, 4.3, 2.571], [7.157, 7.167, 1.697], [9.908, 8.035, 10.033], [0.749, 2.32, 10.66], [4.379, 3.835, 9.055], [7.037, 5.968, 8.198], [1.122, 0.302, 2.918]]}}, "structure_relaxed_by_dft": {"cubic_cell_side_angstrom": 10.652, "positions_angstrom": {"N": [[5.342, 1.842, 5.68], [6.152, 6.796, 5.566], [4.833, 0.456, 1.67], [4.822, 9.519, 10.001], [2.581, 2.17, 1.361], [4.36, 8.118, 1.785], [5.69, 6.76, 10.364], [2.495, 9.57, 1.142], [3.089, 4.57, 2.715], [2.978, 5.933, 0.272], [5.405, 2.989, 3.25], [8.671, 7.993, 5.476], [1.255, 2.438, 3.791], [0.795, 4.404, 1.71], [8.656, 5.642, 6.168], [9.788, 10.0, 3.608], [3.17, 2.552, 7.506], [4.999, 3.492, 0.755], [7.529, 8.629, 10.306], [2.383, 9.274, 3.807], [6.895, 0.377, 8.898]], "O": [[9.383, 10.445, 9.22], [7.083, 3.887, 5.14], [4.551, 4.524, 5.209], [4.535, 0.195, 7.632], [2.465, 8.904, 6.565], [2.035, 4.4, 8.916], [5.229, 5.755, 2.066], [6.097, 7.992, 8.09], [0.518, 2.358, 8.426], [0.033, 1.468, 6.033], [4.776, 9.626, 5.003], [4.543, 1.6, 9.886], [9.298, 8.136, 1.564], [7.878, 10.542, 5.608], [3.316, 6.643, 5.89], [10.175, 9.765, 6.535], [8.07, 6.08, 3.466], [5.003, 5.375, 7.571], [9.648, 3.571, 4.754], [9.669, 2.437, 1.365], [8.375, 10.651, 1.041], [0.413, 6.228, 10.036], [7.847, 1.643, 3.027], [7.677, 4.763, 1.076], [2.454, 6.89, 8.344], [9.063, 7.206, 8.155], [6.58, 4.107, 9.36], [2.825, 0.529, 5.773], [7.325, 2.214, 0.395], [1.786, 7.047, 2.38], [1.083, 3.871, 6.289], [8.516, 3.13, 7.233], [0.584, 6.988, 6.466], [0.331, 0.201, 0.804], [1.041, 9.06, 9.421], [2.048, 0.673, 9.617], [7.241, 9.131, 2.887]], "Si": [[0.434, 2.783, 5.201], [1.662, 3.266, 7.689], [4.252, 9.682, 0.958], [4.23, 1.867, 0.907], [4.773, 5.886, 6.018], [9.246, 9.629, 5.185], [4.025, 1.424, 6.596], [6.701, 3.711, 0.28], [7.947, 10.237, 9.964], [8.305, 1.597, 1.522], [4.71, 4.192, 2.35], [5.223, 0.3, 9.117], [7.731, 6.576, 4.976], [3.17, 9.647, 5.202], [1.965, 3.292, 2.537], [8.498, 3.976, 5.901], [5.561, 3.299, 4.879], [4.468, 6.644, 0.833], [2.05, 5.56, 1.751], [5.984, 8.279, 9.684], [1.496, 10.132, 10.55], [2.156, 7.298, 6.808], [8.769, 9.44, 2.39], [9.601, 7.036, 6.633], [1.897, 5.97, 9.561], [2.71, 8.393, 2.425]], "Y": [[6.375, 9.016, 6.27], [5.993, 0.667, 3.637], [8.724, 1.024, 7.399], [1.243, 0.097, 7.566], [9.327, 4.297, 2.563], [7.14, 7.151, 1.69], [9.888, 8.04, 10.005], [0.752, 2.329, 10.623], [4.358, 3.839, 9.034], [7.041, 5.934, 8.19], [1.133, 0.316, 2.894]]}}, "run_times": ["melt and quench on the learned potential PET-MAD-S 1.6 (with VASP's single points, to correct its pressure), 6 runs (95 to 100 atoms): 6,658 to 11,149 s each on 4 vCPUs (AMD EPYC).", "r²SCAN+rVV10 relaxation in VASP, 6 runs (95 to 100 atoms): 367 to 557 s each on 16 vCPUs (AMD EPYC).", "r²SCAN response to a field in VASP, 4 runs (98 to 100 atoms): 1,432 to 2,066 s each on 16 vCPUs (AMD EPYC).", "r²SCAN+rVV10 force constants in VASP, 4 runs (98 to 100 atoms): 407 to 1,090 s each on 16 vCPUs (AMD EPYC).", "r²SCAN+rVV10 elastic constants in VASP, 6 runs (95 to 100 atoms): 766 to 2,733 s each on 16 vCPUs (AMD EPYC).", "HSE06 levels in VASP, 4 runs (98 to 100 atoms): 116 to 203 s each on 16 vCPUs (AMD EPYC, Intel Xeon).", "r²SCAN optical spectrum in VASP, 4 runs (98 to 100 atoms): 545 to 874 s each on 16 vCPUs (AMD EPYC)."]}